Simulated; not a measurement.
{"formula": "Y2O3", "space_group": "Ia-3", "property": "relaxed structure and ground state", "method": {"name": "vdW-DF3-opt2", "program": "VASP 6.6.1", "in_general": "The crystal is relaxed with density functional theory in VASP, a plane-wave PAW code, using vdW-DF3-opt2, a nonlocal van der Waals functional, with spin. DFT starts from a learned potential's guess (PET-MAD or PET-OMat) where that lies near the starting structure, and from the starting structure too where the guess goes far. A few collinear magnetic orders are tried wherever a moment survives, and the relaxation keeps the starting symmetry unless such an order lowers it. All this is at 0 K, for perfectly ordered crystals, without zero-point energy, spin–orbit coupling or a Hubbard U. VASP gives the energies, forces and stresses, and our own optimiser moves the atoms and the cell, with the stress corrected for the finite cutoff."}, "values": {"volume_Å3_per_atom": 14.87, "density_g_per_cm3": 5.04, "formation_energy_eV_per_atom": -3.813, "band_gap_eV": 4.08, "least_direct_gap_eV": 4.11, "magnetic_order": "none"}, "structure": {"cell": {"a": 10.595}, "sites": [["Y", "8a", 0, 0, 0], ["Y", "24d", 0.2829, 0, 0.25], ["O", "48e", 0.0982, 0.1408, 0.6299]], "relaxed_in": "vdW-DF3-opt2", "starting_structure": "a measured one from the Crystallography Open Database", "before_relaxation": {"space_group": "Ia-3", "cell": {"a": 10.604}, "sites": [["Y", "8a", 0, 0, 0], ["Y", "24d", 0.2824, 0, 0.25], ["O", "48e", 0.0985, 0.1405, 0.6306]]}}, "measured": ["Measured at 295 K: a = 10.604 Å (Ferreira et al., Journal of Synchrotron Radiation, 2005; COD 1513300). The relaxed volume is 0.2% smaller. In the measured cell, the relaxed fractional coordinates put every atom within 0.01 Å of its measured place."], "notes_on_the_results": {"notes": ["Relaxed Y₂O₃: space group Ia-3, 40 atoms in the primitive cell, 14.87 Å³ per atom, 5.04 g/cm³", "Neighbours: Y1 has 6 O at 2.28 Å [YO₆ octahedron, angles 80 to 100°]. Y2 has 6 O (2 at 2.25, 2 at 2.27 and 2 at 2.33 Å). O has 4 Y at 2.25 to 2.33 Å. The shortest Y–Y distance is 3.51 Å.", "Formation energy: −3.813 eV per atom, from hcp Y (space group P6_3/mmc) and O₂ molecules.", "Magnetism: no moments survive from a start with parallel spins.", "Band gap (vdW-DF3-opt2): 4.08 eV, indirect, from a point near k = (0.5, 0, 0) to Γ. At their nearest, the two edges' k-points lie 0.30 Å⁻¹ apart. The least direct gap is 4.11 eV, at Γ. Here k is in the reciprocal axes of the conventional cell."]}, "run_times": {"this_calculation": ["The learned potential PET-MAD, first guess at the structure, which DFT may not use (40 atoms): 13 s on 4 vCPUs (AMD EPYC).", "VASP, vdW-DF3-opt2 single point, 2 runs (40 atoms): 3.3 min (32 k-points) and 3.7 min (2×2×2 k-mesh, spin-polarised, light settings) on 32 vCPUs (AMD EPYC).", "The learned potential PET-OMat, finite-difference Hessian to precondition DFT's relaxation (40 atoms): 12 s on 4 vCPUs (Intel Xeon).", "VASP, vdW-DF3-opt2 relaxation (40 atoms, 2×2×2 k-mesh, 3 steps): 4.3 min on 32 vCPUs (AMD EPYC).", "VASP, vdW-DF3-opt2 single point with band energies (40 atoms, 3×3×3 k-mesh, bands at 38 k-points): 7.1 min on 32 vCPUs (AMD EPYC).", "Together these used 9.8 vCPU-hours."]}}